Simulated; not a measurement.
{"formula": "CrFe2Rh", "space_group": "I4/mmm", "property": "relaxed structure and formation energy", "method": {"name": "r²SCAN", "program": "dft", "known_error": "On magnetic metals in our tests, it missed measured formation enthalpies by 0.08 eV per atom and volumes by 2% on average."}, "notes": ["A learned potential took the relaxation's first steps, and DFT finished it. No distortion of lower symmetry was looked for, except any that an order of spins or orbitals brings, so the crystal may be unstable against one.", "The hull is built from a list of measured and predicted phases of these elements, in the same method. Most of those were relaxed by a learned potential and then loosely by DFT, which in a few left the potential's cell as it was.", "In our tests the cohesive energies of 22 transition metals missed by 0.4 eV per atom on average, and a compound carries its elements' errors in proportion.", "The states at the Fermi level are averaged over about 0.1 eV.", "The formation energy is relative to antiferromagnetic bcc Cr, ferromagnetic bcc Fe and fcc Rh.", "Our list of phases has no other structure of this formula, so none was compared.", "r²SCAN puts the magnetic metals Cr, Fe and Co too low in energy beside many of their compounds, so one that has been made can seem unstable, most of all where that element is among its competing phases. In our tests, the formation energies of CoSb, Co₂P, Zr₂Co, HfCo₂, FeGe, FeSi and Cr₃Si lay about 0.1 to 0.2 eV per atom above measured ones, but those of Pt's alloys with Cr or Fe (CrPt₃, FePt, FePt₃ and Fe₃Pt) lay about as far below.", "r²SCAN can give a metal moments that are too large, or that the real one lacks, and can choose the wrong order."], "values": {"formation_energy_eV_per_atom": -0.046, "energy_above_hull_meV_per_atom": 102, "cohesive_energy_eV_per_atom": 4.61, "band_gap_eV": 0.0, "states_at_fermi_level_per_eV_per_atom": 0.75, "unenhanced_sommerfeld_coefficient_mJ_per_K2_per_mol_of_atoms": 1.77, "density_g_per_cm3": 8.53, "volume_Å3_per_atom": 12.97, "magnetic_order": "ferrimagnetic", "kind_of_order_is_decided_in_this_method": true, "net_moment_μB_per_formula_unit": 2.82, "dimensions_of_bonding": 3, "is_polar": false, "nearest_neighbours_Å": {"Cr–Rh": 2.63, "Fe–Fe": 2.63}, "neighbours": {"Cr": "4 Rh at 2.63 Å and 8 Fe at 2.64 Å [cuboctahedron]", "Fe": "4 Fe at 2.63 Å, 4 Cr at 2.64 Å and 4 Rh at 2.64 Å [cuboctahedron]", "Rh": "4 Cr at 2.63 Å and 8 Fe at 2.64 Å [cuboctahedron]"}, "shortest_distances_of_other_pairs_Å": {"Cr–Cr": 3.72, "Rh–Rh": 3.72}, "lowest_mixture_of_other_formulas": [{"formula": "Fe5Rh3", "space_group": "Cmmm", "share_of_atoms": 0.5, "formation_energy_eV_per_atom": -0.212, "structure_is_from": "Alexandria"}, {"formula": "Fe3Rh", "space_group": "P4/mmm", "share_of_atoms": 0.25, "formation_energy_eV_per_atom": -0.165, "structure_is_from": "Alexandria"}, {"formula": "Cr", "share_of_atoms": 0.25}], "energy_above_that_mixture_meV_per_atom": 102}, "structure": {"cell": {"a": 3.722, "c": 7.489}, "sites": [["Cr", "2a", 0, 0, 0], ["Fe", "4d", 0, 0.5, 0.25], ["Rh", "2b", 0, 0, 0.5]], "relaxed_in": "r²SCAN", "before_relaxation": {"source": "a calculated one from the Alexandria database", "space_group": "I4/mmm", "cell": {"a": 3.681, "c": 7.446}, "sites": [["Cr", "2a", 0, 0, 0], ["Fe", "4d", 0, 0.5, 0.25], ["Rh", "2b", 0, 0, 0.5]]}}, "run_times": {"relaxation_and_ground_state": ["The learned potential PET-OMat, first guess at the structure, which DFT may not use (4 atoms): 8 s on 4 vCPUs (AMD EPYC).", "r²SCAN single point, 10 runs (spin-polarised): from 13 s (4 atoms, 864 k-points, light settings) to 3.1 min (8 atoms, 800 k-points) on 4 vCPUs, summing to 8.9 min.", "r²SCAN single point, 3 runs (8 atoms, spin-polarised, light settings): from 7 s (512 k-points) to 22 s (432 k-points) on 16 vCPUs, summing to 40 s.", "r²SCAN relaxation (4 atoms, 800 k-points, spin-polarised, 7 steps): 2.0 min on 4 vCPUs (Intel Xeon).", "r²SCAN relaxation, 2 runs (spin-polarised): 30 s (4 atoms, 3,888 k-points, 5 steps) and 65 s (8 atoms, 384 k-points, 8 steps) on 16 vCPUs (AMD EPYC).", "r²SCAN single point with band energies (4 atoms, 3,888 k-points, bands at 336 k-points, spin-polarised): 46 s on 16 vCPUs (Intel Xeon).", "Together these used 93 vCPU-minutes."]}}